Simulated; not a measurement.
{"formula": "LaNiSi", "space_group": "I4_1md", "property": "electric field gradients and quadrupole couplings", "method": {"name": "r²SCAN", "program": "our DFT code", "known_error": "In our tests on 74 crystals, 83 quadrupole couplings of various elements lay typically 10% from the measured ones, and within 25% four times in five, though small ones can be far off."}, "notes": ["The gradients are for atoms at rest. Vzz is the tensor's principal value of largest size. A coupling is the size of eQVzz/h, for the isotope's tabulated quadrupole moment Q (Stone, IAEA, INDC(NDS)-0833, 2021).", "The gradient at Ni is less sure than the known error says. In our repeats of gradients over 0.3 × 10²¹ V/m² that passed our other checks, our DFT code's and VASP's sizes differed by over a quarter at 17 of 48 sites of Ni and 12 of 44 of Ir, against 4% of all others.", "The remaining notes are on the crystal's structure and ground state.", "A real form can lie above another if it is made at high pressure or temperature. DFT can also misrank two forms, as r²SCAN puts rutile above anatase, and hcp Co above bcc."], "caution": "Some of these results are doubtful; see the notes after them.", "values": {"sites": {"La": {"Vzz_1e21_V_per_m2": -5.79, "asymmetry": 0.88, "Vzz_axis": "at right angles to c", "isotope": "139La", "quadrupole_coupling_size_MHz": 28.8, "highest_NQR_line_MHz": 5.67}, "Ni": {"Vzz_1e21_V_per_m2": 6.25, "asymmetry": 0.27, "isotope": "61Ni", "quadrupole_coupling_size_MHz": 24.5, "highest_NQR_line_MHz": 12.4}, "Si": {"Vzz_1e21_V_per_m2": 1.53, "asymmetry": 0.29}}}, "structure": {"cell": {"a": 4.193, "c": 13.943}, "sites": [["La", "4a", 0, 0, 0], ["Ni", "4a", 0, 0, 0.4097], ["Si", "4a", 0, 0, 0.5793]], "relaxed_in": "r²SCAN", "starting_structure": "a calculated one from the Materials Project"}, "ground_state": {"method": "r²SCAN", "program": "our DFT code", "energy_above_hull_meV_per_atom": 26, "magnetic_order": "none"}, "notes_on_the_results": {"notes": ["At Ni and Si, a coarser mesh of k-points may change the gradient by up to a quarter, or by 0.04 × 10²¹ V/m² where it is small.", "Where the asymmetry is near 1, Vzz's sign and axis say little.", "The remaining notes are on the crystal's structure and ground state.", "The crystal lies 26 meV per atom above another structure of this formula, one from Alexandria in space group P2_13."]}, "run_times": {"this_property": ["Our DFT code, r²SCAN single point with electric field gradients (6 atoms, 3,200 k-points): 25 s on 16 vCPUs (Intel Xeon).", "Our DFT code, r²SCAN single point with electric field gradients (6 atoms, 1,728 k-points): 23 s on 4 vCPUs (AMD EPYC).", "Together these used 8.2 vCPU-minutes."]}}